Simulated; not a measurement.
{"series": "A free film of ZrO2, about 1.5 nm thick, at its crystal's own lattice, bare", "what_changes": "the phase and its face", "about": "These values are gathered from the members' own records, and the series may have further members that aren't given here. A pair of members is compared in the methods that have both. The methods disagree on it if two put it in opposite orders, each by more than any stated margin, and it's otherwise too close to tell if one is within that margin. Signs are counted likewise. A percentage is null where the mean size is within the margin. Agreement between methods doesn't show that they're right.", "quantities": [{"quantity": "the mean surface energy of its two faces, in J/m²", "methods_and_checks": ["Single points, in VASP unless another code is named, on r²SCAN+rVV10 structures that the learned potential PET-MAD searched, at 0 K with static nuclei. One-shot HSE06 is HSE06's energy and levels on r²SCAN+rVV10's orbitals, without self-consistency. r²SCAN+rVV10's bare surface energies, as means over Wulff shapes, against 17 measured on oxides, nearly all by calorimetry on powders: 28% off on average (our mark is 25%), and 7 are too large in size; the changes between them are 79% off (mark 50%), and 37 of 49 go the right way. This missed our marks. The measurements disagree too: monoclinic ZrO2 has 3.45 J/m² by its heat of solution (Radha et al., 2009), and 1.93 by that of adsorbing water (Drazin and Castro, 2015). r²SCAN+rVV10's shifts of the outer atoms, against 18 from diffraction on TiO2, Al2O3, MgO and ZnO: 64% off on average (our mark is 40%), and 12 are too large in size; 16 of 18 have the right sign. This missed our marks. A search with twice the effort, from another seed, found a lower form, by over 0.02 J/m², in 0 of 40 bare films that keep their phase. The largest gain was 0.00 J/m², or 0% of their mean surface energy. The records give the forms so found, but a film with no such start may have missed as much."], "members": [{"member": "antipolar orthorhombic (Pbca), (001) with 6 layers (1.5 nm)", "note": "A film that we count as having left this phase is 0.16 J/m² lower in r²SCAN+rVV10. Any faces with which it leaves its phase are passed over, so its faces needn't be those that it has at other thicknesses. It was cut through a plane of cations, which left at least one face grooved or stepped, with its outer plane only partly filled. Its layers here are equal groups of cations in order of their heights as cut, and one may span two planes.", "r²SCAN+rVV10": 1.971, "r²SCAN": 1.707, "PBEsol": 1.565, "LDA": 1.812, "one-shot HSE06": 1.574, "PBEsol in Quantum ESPRESSO": 1.584}, {"member": "antipolar orthorhombic (Pbca), (010) with 6 layers (1.6 nm)", "note": "A film that we count as having left this phase is 0.05 J/m² lower in r²SCAN+rVV10.", "r²SCAN+rVV10": 1.975, "r²SCAN": 1.72, "PBEsol": 1.575, "LDA": 1.799, "one-shot HSE06": 1.545}, {"member": "antipolar orthorhombic (Pbca), (011) with 8 layers (1.5 nm)", "note": "It was cut through a plane of cations, which left at least one face grooved or stepped, with its outer plane only partly filled. Its layers here are equal groups of cations in order of their heights as cut, and one may span two planes.", "r²SCAN+rVV10": 1.804, "r²SCAN": 1.54, "PBEsol": 1.448, "LDA": 1.704, "one-shot HSE06": 1.413}, {"member": "antipolar orthorhombic (Pbca), (100) with 6 layers (1.5 nm)", "note": "A film that we count as having left this phase is 0.33 J/m² lower in r²SCAN+rVV10. Any faces with which it leaves its phase are passed over, so its faces needn't be those that it has at other thicknesses.", "r²SCAN+rVV10": 2.118, "r²SCAN": 1.878, "PBEsol": 1.726, "LDA": 1.949, "one-shot HSE06": 1.755, "HSE06": 1.752}, {"member": "antipolar orthorhombic (Pbca), (201) with 8 layers (1.4 nm)", "r²SCAN+rVV10": 1.764, "r²SCAN": 1.529, "PBEsol": 1.443, "LDA": 1.685, "one-shot HSE06": 1.447}, {"member": "antipolar orthorhombic (Pbca), (210) with 8 layers (1.5 nm)", "r²SCAN+rVV10": 1.872, "r²SCAN": 1.634, "PBEsol": 1.504, "LDA": 1.703, "one-shot HSE06": 1.506}, {"member": "antipolar orthorhombic (Pbca), (211) with 5 layers (1.5 nm)", "r²SCAN+rVV10": 1.485, "r²SCAN": 1.244, "PBEsol": 1.193, "LDA": 1.434, "one-shot HSE06": 1.147}, {"member": "cubic (Fm-3m), (100) with 6 layers (1.5 nm)", "note": "It keeps its phase only while its symmetry is held.", "r²SCAN+rVV10": 2.677, "r²SCAN": 2.409, "PBEsol": 2.242, "LDA": 2.502, "one-shot HSE06": 2.276, "HSE06": 2.275}, {"member": "cubic (Fm-3m), (110) with 8 layers (1.4 nm)", "note": "It has left its phase, as it was cut."}, {"member": "cubic (Fm-3m), (111) with 5 layers (1.5 nm)", "note": "It keeps its phase only while its symmetry is held.", "r²SCAN+rVV10": 1.273, "r²SCAN": 1.038, "PBEsol": 1.021, "LDA": 1.263, "one-shot HSE06": 0.966}, {"member": "cubic P-43m (the rhombohedral R3m phase before any strain), (111) with 5 layers (1.5 nm)", "note": "It keeps its phase only while its symmetry is held. Its cut leaves two unlike faces.", "r²SCAN+rVV10": 1.393, "r²SCAN": 1.164, "PBEsol": 1.133, "LDA": 1.367, "one-shot HSE06": 1.087}, {"member": "monoclinic (P2₁/c), (-101) with 8 layers (1.6 nm)", "r²SCAN+rVV10": 1.654, "r²SCAN": 1.465, "PBEsol": 1.342, "LDA": 1.517, "one-shot HSE06": 1.367, "HSE06": 1.367}, {"member": "monoclinic (P2₁/c), (-111) with 5 layers (1.6 nm)", "r²SCAN+rVV10": 1.363, "r²SCAN": 1.14, "PBEsol": 1.082, "LDA": 1.294, "one-shot HSE06": 1.044}, {"member": "monoclinic (P2₁/c), (001) with 6 layers (1.6 nm)", "r²SCAN+rVV10": 1.825, "r²SCAN": 1.58, "PBEsol": 1.547, "LDA": 1.839, "one-shot HSE06": 1.476, "HSE06": 1.476}, {"member": "monoclinic (P2₁/c), (010) with 6 layers (1.6 nm)", "r²SCAN+rVV10": 1.602, "r²SCAN": 1.388, "PBEsol": 1.331, "LDA": 1.58, "one-shot HSE06": 1.295, "HSE06": 1.296}, {"member": "monoclinic (P2₁/c), (011) with 8 layers (1.5 nm)", "r²SCAN+rVV10": 1.802, "r²SCAN": 1.589, "PBEsol": 1.49, "LDA": 1.689, "one-shot HSE06": 1.486, "HSE06": 1.486}, {"member": "monoclinic (P2₁/c), (100) with 6 layers (1.5 nm)", "r²SCAN+rVV10": 1.951, "r²SCAN": 1.731, "PBEsol": 1.597, "LDA": 1.818, "one-shot HSE06": 1.627, "HSE06": 1.624}, {"member": "monoclinic (P2₁/c), (101) with 8 layers (1.4 nm)", "r²SCAN+rVV10": 1.929, "r²SCAN": 1.696, "PBEsol": 1.61, "LDA": 1.858, "one-shot HSE06": 1.574, "HSE06": 1.575}, {"member": "monoclinic (P2₁/c), (110) with 8 layers (1.5 nm)", "r²SCAN+rVV10": 1.712, "r²SCAN": 1.492, "PBEsol": 1.373, "LDA": 1.563, "one-shot HSE06": 1.373, "HSE06": 1.371}, {"member": "monoclinic (P2₁/c), (111) with 5 layers (1.4 nm)", "r²SCAN+rVV10": 1.564, "r²SCAN": 1.34, "PBEsol": 1.283, "LDA": 1.519, "one-shot HSE06": 1.242}, {"member": "non-polar orthorhombic (Pbcn), (001) with 6 layers (1.6 nm)", "note": "It has left its phase, as it was cut. ZrO2's free Pbcn crystal isn't quite a minimum in r²SCAN+rVV10. "}, {"member": "non-polar orthorhombic (Pbcn), (011) with 8 layers (1.6 nm)", "note": "A film that we count as having left this phase is 0.10 J/m² lower in r²SCAN+rVV10. ZrO2's free Pbcn crystal isn't quite a minimum in r²SCAN+rVV10. Any faces with which it leaves its phase are passed over, so its faces needn't be those that it has at other thicknesses.", "r²SCAN+rVV10": 1.88, "r²SCAN": 1.706, "PBEsol": 1.516, "LDA": 1.637, "one-shot HSE06": 1.63, "HSE06": 1.622}, {"member": "non-polar orthorhombic (Pbcn), (100) with 6 layers (1.5 nm)", "note": "A film that we count as having left this phase is 0.59 J/m² lower in r²SCAN+rVV10. ZrO2's free Pbcn crystal isn't quite a minimum in r²SCAN+rVV10. Any faces with which it leaves its phase are passed over, so its faces needn't be those that it has at other thicknesses.", "r²SCAN+rVV10": 2.263, "r²SCAN": 2.05, "PBEsol": 1.889, "LDA": 2.134, "one-shot HSE06": 2.014, "HSE06": 2.002}, {"member": "non-polar orthorhombic (Pbcn), (101) with 8 layers (1.4 nm)", "note": "It has left its phase, as it was cut. ZrO2's free Pbcn crystal isn't quite a minimum in r²SCAN+rVV10. A further search with PET-MAD did find a form that passes our marks. We set that aside, since its surface energy is well above like films'."}, {"member": "non-polar orthorhombic (Pbcn), (110) with 4 layers (1.5 nm)", "note": "A film that we count as having left this phase is 0.07 J/m² lower in r²SCAN+rVV10. ZrO2's free Pbcn crystal isn't quite a minimum in r²SCAN+rVV10. ", "r²SCAN+rVV10": 1.659, "r²SCAN": 1.484, "PBEsol": 1.325, "LDA": 1.459, "one-shot HSE06": 1.439, "HSE06": 1.431}, {"member": "non-polar orthorhombic (Pbcn), (111) with 5 layers (1.5 nm)", "note": "A film that we count as having left this phase is 0.29 J/m² lower in r²SCAN+rVV10. ZrO2's free Pbcn crystal isn't quite a minimum in r²SCAN+rVV10. Any faces with which it leaves its phase are passed over, so its faces needn't be those that it has at other thicknesses.", "r²SCAN+rVV10": 1.534, "r²SCAN": 1.323, "PBEsol": 1.241, "LDA": 1.454, "one-shot HSE06": 1.22}, {"member": "polar orthorhombic (Pca2₁), (001) with 6 layers (1.5 nm)", "note": "It has left its phase, as it was cut, and its middle fits the monoclinic (P2₁/c) crystal."}, {"member": "polar orthorhombic (Pca2₁), (010) with 6 layers (1.5 nm)", "note": "A film that we count as having left this phase is 0.37 J/m² lower in r²SCAN+rVV10. Any faces with which it leaves its phase are passed over, so its faces needn't be those that it has at other thicknesses.", "r²SCAN+rVV10": 2.093, "r²SCAN": 1.862, "PBEsol": 1.709, "LDA": 1.929, "one-shot HSE06": 1.748, "HSE06": 1.745}, {"member": "polar orthorhombic (Pca2₁), (011) with 8 layers (1.4 nm)", "note": "A film that we count as having left this phase is 0.37 J/m² lower in r²SCAN+rVV10. Its faces have over 11 μC/cm² of uncancelled charge. Any faces with which it leaves its phase are passed over, so its faces needn't be those that it has at other thicknesses."}, {"member": "polar orthorhombic (Pca2₁), (100) with 6 layers (1.6 nm)", "note": "A film that we count as having left this phase is 0.03 J/m² lower in r²SCAN+rVV10.", "r²SCAN+rVV10": 1.766, "r²SCAN": 1.505, "PBEsol": 1.457, "LDA": 1.737, "one-shot HSE06": 1.372, "HSE06": 1.373}, {"member": "polar orthorhombic (Pca2₁), (101) with 8 layers (1.5 nm)", "note": "A film that we count as having left this phase is 0.24 J/m² lower in r²SCAN+rVV10. Its faces have over 11 μC/cm² of uncancelled charge. Any faces with which it leaves its phase are passed over, so its faces needn't be those that it has at other thicknesses."}, {"member": "polar orthorhombic (Pca2₁), (110) with 8 layers (1.5 nm)", "r²SCAN+rVV10": 1.885, "r²SCAN": 1.654, "PBEsol": 1.527, "LDA": 1.723, "one-shot HSE06": 1.532, "HSE06": 1.53}, {"member": "polar orthorhombic (Pca2₁), (111) with 5 layers (1.5 nm)", "note": "Its faces have over 11 μC/cm² of uncancelled charge."}, {"member": "tetragonal (P4₂/nmc), (001) with 6 layers (1.6 nm)", "note": "A film that we count as having left this phase is 0.03 J/m² lower in r²SCAN+rVV10.", "r²SCAN+rVV10": 1.649, "r²SCAN": 1.385, "PBEsol": 1.354, "LDA": 1.664, "one-shot HSE06": 1.269, "HSE06": 1.273}, {"member": "tetragonal (P4₂/nmc), (100) with 8 layers (1.4 nm)", "note": "It has left its phase, as it was cut."}, {"member": "tetragonal (P4₂/nmc), (101) with 5 layers (1.5 nm)", "r²SCAN+rVV10": 1.461, "r²SCAN": 1.239, "PBEsol": 1.191, "LDA": 1.411, "one-shot HSE06": 1.16}, {"member": "tetragonal (P4₂/nmc), (110) with 6 layers (1.5 nm)", "note": "A film that we count as having left this phase is 0.54 J/m² lower in r²SCAN+rVV10. Any faces with which it leaves its phase are passed over, so its faces needn't be those that it has at other thicknesses.", "r²SCAN+rVV10": 2.137, "r²SCAN": 1.874, "PBEsol": 1.825, "LDA": 2.152, "one-shot HSE06": 1.785, "HSE06": 1.784}, {"member": "tetragonal (P4₂/nmc), (112) with 8 layers (1.5 nm)", "note": "A film that we count as having left this phase is 0.11 J/m² lower in r²SCAN+rVV10. Any faces with which it leaves its phase are passed over, so its faces needn't be those that it has at other thicknesses.", "r²SCAN+rVV10": 1.909, "r²SCAN": 1.656, "PBEsol": 1.565, "LDA": 1.837, "one-shot HSE06": 1.533, "HSE06": 1.535}], "agreement": {"margin": 0.02, "all methods": {"on_each_member's_sign": {"agree": 30, "disagree": 0}, "on_each_pair's_order": {"agree": 364, "disagree": 39, "too_close_to_tell": 32}}, "r²SCAN against r²SCAN+rVV10": {"on_each_member's_sign": {"agree": 30, "disagree": 0}, "on_each_pair's_order": {"agree": 407, "disagree": 1, "too_close_to_tell": 27}, "mean_difference": -0.232, "mean_absolute_difference_as_percent_of_the_mean_size": 12.9, "mean_absolute_difference_in_changes_between_members_as_percent_of_their_mean_size": 8.6}, "PBEsol against r²SCAN+rVV10": {"on_each_member's_sign": {"agree": 30, "disagree": 0}, "on_each_pair's_order": {"agree": 404, "disagree": 5, "too_close_to_tell": 26}, "mean_difference": -0.329, "mean_absolute_difference_as_percent_of_the_mean_size": 18.3, "mean_absolute_difference_in_changes_between_members_as_percent_of_their_mean_size": 17.0}, "LDA against r²SCAN+rVV10": {"on_each_member's_sign": {"agree": 30, "disagree": 0}, "on_each_pair's_order": {"agree": 383, "disagree": 23, "too_close_to_tell": 29}, "mean_difference": -0.0979, "mean_absolute_difference_as_percent_of_the_mean_size": 5.6, "mean_absolute_difference_in_changes_between_members_as_percent_of_their_mean_size": 25.0}, "one-shot HSE06 against r²SCAN+rVV10": {"on_each_member's_sign": {"agree": 30, "disagree": 0}, "on_each_pair's_order": {"agree": 399, "disagree": 11, "too_close_to_tell": 25}, "mean_difference": -0.336, "mean_absolute_difference_as_percent_of_the_mean_size": 18.7, "mean_absolute_difference_in_changes_between_members_as_percent_of_their_mean_size": 16.5}, "HSE06 against r²SCAN+rVV10": {"on_each_member's_sign": {"agree": 18, "disagree": 0}, "on_each_pair's_order": {"agree": 135, "disagree": 5, "too_close_to_tell": 13}, "mean_difference": -0.333, "mean_absolute_difference_as_percent_of_the_mean_size": 17.4, "mean_absolute_difference_in_changes_between_members_as_percent_of_their_mean_size": 19.0}}}, {"quantity": "the film's energy over the compound's usual crystal, in meV per cation", "methods_and_checks": ["Single points, in VASP unless another code is named, on r²SCAN+rVV10 structures that the learned potential PET-MAD searched, at 0 K with static nuclei. One-shot HSE06 is HSE06's energy and levels on r²SCAN+rVV10's orbitals, without self-consistency. r²SCAN+rVV10's bare surface energies, as means over Wulff shapes, against 17 measured on oxides, nearly all by calorimetry on powders: 28% off on average (our mark is 25%), and 7 are too large in size; the changes between them are 79% off (mark 50%), and 37 of 49 go the right way. This missed our marks. The measurements disagree too: monoclinic ZrO2 has 3.45 J/m² by its heat of solution (Radha et al., 2009), and 1.93 by that of adsorbing water (Drazin and Castro, 2015). r²SCAN+rVV10's shifts of the outer atoms, against 18 from diffraction on TiO2, Al2O3, MgO and ZnO: 64% off on average (our mark is 40%), and 12 are too large in size; 16 of 18 have the right sign. This missed our marks. A search with twice the effort, from another seed, found a lower form, by over 0.02 J/m², in 0 of 40 bare films that keep their phase. The largest gain was 0.00 J/m², or 0% of their mean surface energy. The records give the forms so found, but a film with no such start may have missed as much."], "members": [{"member": "antipolar orthorhombic (Pbca), (001) with 6 layers (1.5 nm)", "note": "A film that we count as having left this phase is 0.16 J/m² lower in r²SCAN+rVV10. Any faces with which it leaves its phase are passed over, so its faces needn't be those that it has at other thicknesses. It was cut through a plane of cations, which left at least one face grooved or stepped, with its outer plane only partly filled. Its layers here are equal groups of cations in order of their heights as cut, and one may span two planes.", "r²SCAN+rVV10": 564.2, "r²SCAN": 510.3, "PBEsol": 472.4, "LDA": 525.9, "one-shot HSE06": 488.2}, {"member": "antipolar orthorhombic (Pbca), (010) with 6 layers (1.6 nm)", "note": "A film that we count as having left this phase is 0.05 J/m² lower in r²SCAN+rVV10.", "r²SCAN+rVV10": 547.0, "r²SCAN": 497.8, "PBEsol": 460.5, "LDA": 505.4, "one-shot HSE06": 465.9}, {"member": "antipolar orthorhombic (Pbca), (011) with 8 layers (1.5 nm)", "note": "It was cut through a plane of cations, which left at least one face grooved or stepped, with its outer plane only partly filled. Its layers here are equal groups of cations in order of their heights as cut, and one may span two planes.", "r²SCAN+rVV10": 539.4, "r²SCAN": 482.3, "PBEsol": 457.2, "LDA": 516.2, "one-shot HSE06": 460.6}, {"member": "antipolar orthorhombic (Pbca), (100) with 6 layers (1.5 nm)", "note": "A film that we count as having left this phase is 0.33 J/m² lower in r²SCAN+rVV10. Any faces with which it leaves its phase are passed over, so its faces needn't be those that it has at other thicknesses.", "r²SCAN+rVV10": 610.7, "r²SCAN": 562.6, "PBEsol": 521.5, "LDA": 569.0, "one-shot HSE06": 543.1, "HSE06": 542.8}, {"member": "antipolar orthorhombic (Pbca), (201) with 8 layers (1.4 nm)", "r²SCAN+rVV10": 539.4, "r²SCAN": 489.1, "PBEsol": 465.0, "LDA": 521.5, "one-shot HSE06": 479.6}, {"member": "antipolar orthorhombic (Pbca), (210) with 8 layers (1.5 nm)", "r²SCAN+rVV10": 561.8, "r²SCAN": 511.9, "PBEsol": 475.5, "LDA": 518.4, "one-shot HSE06": 489.7}, {"member": "antipolar orthorhombic (Pbca), (211) with 5 layers (1.5 nm)", "r²SCAN+rVV10": 443.0, "r²SCAN": 393.2, "PBEsol": 380.0, "LDA": 434.1, "one-shot HSE06": 380.4}, {"member": "cubic (Fm-3m), (100) with 6 layers (1.5 nm)", "note": "It keeps its phase only while its symmetry is held.", "r²SCAN+rVV10": 856.8, "r²SCAN": 814.3, "PBEsol": 745.1, "LDA": 766.4, "one-shot HSE06": 785.3, "HSE06": 780.6}, {"member": "cubic (Fm-3m), (110) with 8 layers (1.4 nm)", "note": "It has left its phase, as it was cut.", "r²SCAN+rVV10": 578.7, "r²SCAN": 530.0, "PBEsol": 483.6, "LDA": 514.3, "one-shot HSE06": 508.0, "HSE06": 505.8}, {"member": "cubic (Fm-3m), (111) with 5 layers (1.5 nm)", "note": "It keeps its phase only while its symmetry is held.", "r²SCAN+rVV10": 493.2, "r²SCAN": 457.0, "PBEsol": 428.0, "LDA": 447.2, "one-shot HSE06": 444.0}, {"member": "cubic P-43m (the rhombohedral R3m phase before any strain), (111) with 5 layers (1.5 nm)", "note": "It keeps its phase only while its symmetry is held. Its cut leaves two unlike faces.", "r²SCAN+rVV10": 480.7, "r²SCAN": 439.9, "PBEsol": 419.3, "LDA": 449.9, "one-shot HSE06": 432.5}, {"member": "monoclinic (P2₁/c), (-101) with 8 layers (1.6 nm)", "r²SCAN+rVV10": 456.6, "r²SCAN": 404.5, "PBEsol": 370.3, "LDA": 418.7, "one-shot HSE06": 377.4, "HSE06": 377.2}, {"member": "monoclinic (P2₁/c), (-111) with 5 layers (1.6 nm)", "r²SCAN+rVV10": 377.4, "r²SCAN": 315.8, "PBEsol": 299.7, "LDA": 358.3, "one-shot HSE06": 289.1}, {"member": "monoclinic (P2₁/c), (001) with 6 layers (1.6 nm)", "r²SCAN+rVV10": 509.8, "r²SCAN": 441.2, "PBEsol": 432.0, "LDA": 513.7, "one-shot HSE06": 412.2, "HSE06": 412.2}, {"member": "monoclinic (P2₁/c), (010) with 6 layers (1.6 nm)", "r²SCAN+rVV10": 446.6, "r²SCAN": 386.9, "PBEsol": 371.0, "LDA": 440.5, "one-shot HSE06": 361.1, "HSE06": 361.4}, {"member": "monoclinic (P2₁/c), (011) with 8 layers (1.5 nm)", "r²SCAN+rVV10": 533.2, "r²SCAN": 470.3, "PBEsol": 441.0, "LDA": 499.9, "one-shot HSE06": 439.8, "HSE06": 439.8}, {"member": "monoclinic (P2₁/c), (100) with 6 layers (1.5 nm)", "r²SCAN+rVV10": 562.1, "r²SCAN": 498.7, "PBEsol": 460.1, "LDA": 523.7, "one-shot HSE06": 468.5, "HSE06": 468.0}, {"member": "monoclinic (P2₁/c), (101) with 8 layers (1.4 nm)", "r²SCAN+rVV10": 624.8, "r²SCAN": 549.2, "PBEsol": 521.4, "LDA": 601.9, "one-shot HSE06": 509.8, "HSE06": 510.0}, {"member": "monoclinic (P2₁/c), (110) with 8 layers (1.5 nm)", "r²SCAN+rVV10": 514.6, "r²SCAN": 448.6, "PBEsol": 412.7, "LDA": 470.0, "one-shot HSE06": 412.7, "HSE06": 412.1}, {"member": "monoclinic (P2₁/c), (111) with 5 layers (1.4 nm)", "r²SCAN+rVV10": 482.4, "r²SCAN": 413.4, "PBEsol": 395.6, "LDA": 468.5, "one-shot HSE06": 383.1}, {"member": "non-polar orthorhombic (Pbcn), (001) with 6 layers (1.6 nm)", "note": "It has left its phase, as it was cut. ZrO2's free Pbcn crystal isn't quite a minimum in r²SCAN+rVV10. ", "r²SCAN+rVV10": 648.3, "r²SCAN": 577.9, "PBEsol": 552.7, "LDA": 637.7, "one-shot HSE06": 555.1, "HSE06": 554.4}, {"member": "non-polar orthorhombic (Pbcn), (011) with 8 layers (1.6 nm)", "note": "A film that we count as having left this phase is 0.10 J/m² lower in r²SCAN+rVV10. ZrO2's free Pbcn crystal isn't quite a minimum in r²SCAN+rVV10. Any faces with which it leaves its phase are passed over, so its faces needn't be those that it has at other thicknesses.", "r²SCAN+rVV10": 706.0, "r²SCAN": 637.4, "PBEsol": 613.9, "LDA": 689.0, "one-shot HSE06": 597.1, "HSE06": 598.3}, {"member": "non-polar orthorhombic (Pbcn), (100) with 6 layers (1.5 nm)", "note": "A film that we count as having left this phase is 0.59 J/m² lower in r²SCAN+rVV10. ZrO2's free Pbcn crystal isn't quite a minimum in r²SCAN+rVV10. Any faces with which it leaves its phase are passed over, so its faces needn't be those that it has at other thicknesses.", "r²SCAN+rVV10": 827.7, "r²SCAN": 746.7, "PBEsol": 731.5, "LDA": 844.3, "one-shot HSE06": 718.2, "HSE06": 718.1}, {"member": "non-polar orthorhombic (Pbcn), (101) with 8 layers (1.4 nm)", "note": "It has left its phase, as it was cut. ZrO2's free Pbcn crystal isn't quite a minimum in r²SCAN+rVV10. A further search with PET-MAD did find a form that passes our marks. We set that aside, since its surface energy is well above like films'.", "r²SCAN+rVV10": 550.2, "r²SCAN": 471.6, "PBEsol": 459.4, "LDA": 558.0, "one-shot HSE06": 454.9, "HSE06": 453.1}, {"member": "non-polar orthorhombic (Pbcn), (110) with 4 layers (1.5 nm)", "note": "A film that we count as having left this phase is 0.07 J/m² lower in r²SCAN+rVV10. ZrO2's free Pbcn crystal isn't quite a minimum in r²SCAN+rVV10. ", "r²SCAN+rVV10": 648.0, "r²SCAN": 578.2, "PBEsol": 563.5, "LDA": 642.8, "one-shot HSE06": 547.1, "HSE06": 548.2}, {"member": "non-polar orthorhombic (Pbcn), (111) with 5 layers (1.5 nm)", "note": "A film that we count as having left this phase is 0.29 J/m² lower in r²SCAN+rVV10. ZrO2's free Pbcn crystal isn't quite a minimum in r²SCAN+rVV10. Any faces with which it leaves its phase are passed over, so its faces needn't be those that it has at other thicknesses.", "r²SCAN+rVV10": 604.1, "r²SCAN": 523.9, "PBEsol": 532.8, "LDA": 635.5, "one-shot HSE06": 475.5}, {"member": "polar orthorhombic (Pca2₁), (001) with 6 layers (1.5 nm)", "note": "It has left its phase, as it was cut, and its middle fits the monoclinic (P2₁/c) crystal.", "r²SCAN+rVV10": 512.9, "r²SCAN": 446.0, "PBEsol": 433.6, "LDA": 511.4, "one-shot HSE06": 416.8, "HSE06": 416.9}, {"member": "polar orthorhombic (Pca2₁), (010) with 6 layers (1.5 nm)", "note": "A film that we count as having left this phase is 0.37 J/m² lower in r²SCAN+rVV10. Any faces with which it leaves its phase are passed over, so its faces needn't be those that it has at other thicknesses.", "r²SCAN+rVV10": 618.5, "r²SCAN": 569.4, "PBEsol": 529.0, "LDA": 578.2, "one-shot HSE06": 550.0, "HSE06": 549.5}, {"member": "polar orthorhombic (Pca2₁), (011) with 8 layers (1.4 nm)", "note": "A film that we count as having left this phase is 0.37 J/m² lower in r²SCAN+rVV10. Its faces have over 11 μC/cm² of uncancelled charge. Any faces with which it leaves its phase are passed over, so its faces needn't be those that it has at other thicknesses.", "r²SCAN+rVV10": 606.6, "r²SCAN": 548.9, "PBEsol": 516.7, "LDA": 572.0, "one-shot HSE06": 525.0, "HSE06": 524.7}, {"member": "polar orthorhombic (Pca2₁), (100) with 6 layers (1.6 nm)", "note": "A film that we count as having left this phase is 0.03 J/m² lower in r²SCAN+rVV10.", "r²SCAN+rVV10": 507.6, "r²SCAN": 452.9, "PBEsol": 442.3, "LDA": 505.2, "one-shot HSE06": 429.8, "HSE06": 430.4}, {"member": "polar orthorhombic (Pca2₁), (101) with 8 layers (1.5 nm)", "note": "A film that we count as having left this phase is 0.24 J/m² lower in r²SCAN+rVV10. Its faces have over 11 μC/cm² of uncancelled charge. Any faces with which it leaves its phase are passed over, so its faces needn't be those that it has at other thicknesses.", "r²SCAN+rVV10": 654.8, "r²SCAN": 600.0, "PBEsol": 568.3, "LDA": 625.3, "one-shot HSE06": 577.4, "HSE06": 577.1}, {"member": "polar orthorhombic (Pca2₁), (110) with 8 layers (1.5 nm)", "r²SCAN+rVV10": 581.4, "r²SCAN": 529.5, "PBEsol": 495.0, "LDA": 539.6, "one-shot HSE06": 506.5, "HSE06": 506.2}, {"member": "polar orthorhombic (Pca2₁), (111) with 5 layers (1.5 nm)", "note": "Its faces have over 11 μC/cm² of uncancelled charge.", "r²SCAN+rVV10": 488.6, "r²SCAN": 435.1, "PBEsol": 421.0, "LDA": 478.2, "one-shot HSE06": 418.1}, {"member": "tetragonal (P4₂/nmc), (001) with 6 layers (1.6 nm)", "note": "A film that we count as having left this phase is 0.03 J/m² lower in r²SCAN+rVV10.", "r²SCAN+rVV10": 504.2, "r²SCAN": 452.0, "PBEsol": 442.6, "LDA": 502.1, "one-shot HSE06": 437.9, "HSE06": 437.6}, {"member": "tetragonal (P4₂/nmc), (100) with 8 layers (1.4 nm)", "note": "It has left its phase, as it was cut.", "r²SCAN+rVV10": 522.7, "r²SCAN": 462.7, "PBEsol": 427.0, "LDA": 481.2, "one-shot HSE06": 436.6, "HSE06": 435.0}, {"member": "tetragonal (P4₂/nmc), (101) with 5 layers (1.5 nm)", "r²SCAN+rVV10": 475.5, "r²SCAN": 431.3, "PBEsol": 416.7, "LDA": 455.2, "one-shot HSE06": 425.8}, {"member": "tetragonal (P4₂/nmc), (110) with 6 layers (1.5 nm)", "note": "A film that we count as having left this phase is 0.54 J/m² lower in r²SCAN+rVV10. Any faces with which it leaves its phase are passed over, so its faces needn't be those that it has at other thicknesses.", "r²SCAN+rVV10": 649.0, "r²SCAN": 595.5, "PBEsol": 580.8, "LDA": 647.0, "one-shot HSE06": 587.8, "HSE06": 586.4}, {"member": "tetragonal (P4₂/nmc), (112) with 8 layers (1.5 nm)", "note": "A film that we count as having left this phase is 0.11 J/m² lower in r²SCAN+rVV10. Any faces with which it leaves its phase are passed over, so its faces needn't be those that it has at other thicknesses.", "r²SCAN+rVV10": 611.6, "r²SCAN": 557.6, "PBEsol": 530.2, "LDA": 584.7, "one-shot HSE06": 538.9, "HSE06": 538.2}], "agreement": {"margin": 3.0, "all methods": {"on_each_member's_sign": {"agree": 38, "disagree": 0}, "on_each_pair's_order": {"agree": 593, "disagree": 83, "too_close_to_tell": 27}}, "r²SCAN against r²SCAN+rVV10": {"on_each_member's_sign": {"agree": 38, "disagree": 0}, "on_each_pair's_order": {"agree": 664, "disagree": 21, "too_close_to_tell": 18}, "mean_difference": -58.1, "mean_absolute_difference_as_percent_of_the_mean_size": 10.3, "mean_absolute_difference_in_changes_between_members_as_percent_of_their_mean_size": 12.1}, "PBEsol against r²SCAN+rVV10": {"on_each_member's_sign": {"agree": 38, "disagree": 0}, "on_each_pair's_order": {"agree": 648, "disagree": 26, "too_close_to_tell": 29}, "mean_difference": -83.5, "mean_absolute_difference_as_percent_of_the_mean_size": 14.8, "mean_absolute_difference_in_changes_between_members_as_percent_of_their_mean_size": 14.5}, "LDA against r²SCAN+rVV10": {"on_each_member's_sign": {"agree": 38, "disagree": 0}, "on_each_pair's_order": {"agree": 635, "disagree": 41, "too_close_to_tell": 27}, "mean_difference": -23.4, "mean_absolute_difference_as_percent_of_the_mean_size": 4.7, "mean_absolute_difference_in_changes_between_members_as_percent_of_their_mean_size": 24.5}, "one-shot HSE06 against r²SCAN+rVV10": {"on_each_member's_sign": {"agree": 38, "disagree": 0}, "on_each_pair's_order": {"agree": 640, "disagree": 40, "too_close_to_tell": 23}, "mean_difference": -81.9, "mean_absolute_difference_as_percent_of_the_mean_size": 14.5, "mean_absolute_difference_in_changes_between_members_as_percent_of_their_mean_size": 20.3}, "HSE06 against r²SCAN+rVV10": {"on_each_member's_sign": {"agree": 25, "disagree": 0}, "on_each_pair's_order": {"agree": 278, "disagree": 11, "too_close_to_tell": 11}, "mean_difference": -86.4, "mean_absolute_difference_as_percent_of_the_mean_size": 14.5, "mean_absolute_difference_in_changes_between_members_as_percent_of_their_mean_size": 15.7}}}, {"quantity": "the film's gap, in eV", "methods_and_checks": ["Single points, in VASP unless another code is named, on r²SCAN+rVV10 structures that the learned potential PET-MAD searched, at 0 K with static nuclei. One-shot HSE06 is HSE06's energy and levels on r²SCAN+rVV10's orbitals, without self-consistency. The crystals' ionisation energies in HSE06, one-shot or self-consistent, against 9 from photoemission on oxides and GaN: 7% off on average (our mark is 10%), and 3 are too large in size; the changes between them are 71% off (mark 50%), and 24 of 27 go the right way. This missed our marks. A search with twice the effort, from another seed, found a lower form, by over 0.02 J/m², in 0 of 40 bare films that keep their phase. The largest gain was 0.00 J/m², or 0% of their mean surface energy. The records give the forms so found, but a film with no such start may have missed as much. One-shot gaps are wider than self-consistent ones by 10% in TiO2, 32% in CeO2, and within 5% of them in our other compounds that had both."], "members": [{"member": "antipolar orthorhombic (Pbca), (001) with 6 layers (1.5 nm)", "note": "A film that we count as having left this phase is 0.16 J/m² lower in r²SCAN+rVV10. Any faces with which it leaves its phase are passed over, so its faces needn't be those that it has at other thicknesses. It was cut through a plane of cations, which left at least one face grooved or stepped, with its outer plane only partly filled. Its layers here are equal groups of cations in order of their heights as cut, and one may span two planes.", "r²SCAN+rVV10": 3.77, "one-shot HSE06": 4.94}, {"member": "antipolar orthorhombic (Pbca), (010) with 6 layers (1.6 nm)", "note": "A film that we count as having left this phase is 0.05 J/m² lower in r²SCAN+rVV10.", "r²SCAN+rVV10": 3.62, "one-shot HSE06": 4.85}, {"member": "antipolar orthorhombic (Pbca), (011) with 8 layers (1.5 nm)", "note": "It was cut through a plane of cations, which left at least one face grooved or stepped, with its outer plane only partly filled. Its layers here are equal groups of cations in order of their heights as cut, and one may span two planes.", "r²SCAN+rVV10": 3.9, "one-shot HSE06": 5.11}, {"member": "antipolar orthorhombic (Pbca), (100) with 6 layers (1.5 nm)", "note": "A film that we count as having left this phase is 0.33 J/m² lower in r²SCAN+rVV10. Any faces with which it leaves its phase are passed over, so its faces needn't be those that it has at other thicknesses.", "r²SCAN+rVV10": 4.08, "one-shot HSE06": 5.27, "HSE06": 5.17}, {"member": "antipolar orthorhombic (Pbca), (201) with 8 layers (1.4 nm)", "r²SCAN+rVV10": 4.04, "one-shot HSE06": 5.22}, {"member": "antipolar orthorhombic (Pbca), (210) with 8 layers (1.5 nm)", "r²SCAN+rVV10": 3.98, "one-shot HSE06": 5.18}, {"member": "antipolar orthorhombic (Pbca), (211) with 5 layers (1.5 nm)", "r²SCAN+rVV10": 4.0, "one-shot HSE06": 5.19}, {"member": "cubic (Fm-3m), (100) with 6 layers (1.5 nm)", "note": "It keeps its phase only while its symmetry is held.", "r²SCAN+rVV10": 2.72, "one-shot HSE06": 3.89, "HSE06": 3.76}, {"member": "cubic (Fm-3m), (110) with 8 layers (1.4 nm)", "note": "It has left its phase, as it was cut.", "r²SCAN+rVV10": 3.7, "one-shot HSE06": 4.87, "HSE06": 4.76}, {"member": "cubic (Fm-3m), (111) with 5 layers (1.5 nm)", "note": "It keeps its phase only while its symmetry is held.", "r²SCAN+rVV10": 4.04, "one-shot HSE06": 5.25}, {"member": "cubic P-43m (the rhombohedral R3m phase before any strain), (111) with 5 layers (1.5 nm)", "note": "It keeps its phase only while its symmetry is held. Its cut leaves two unlike faces.", "r²SCAN+rVV10": 4.12, "one-shot HSE06": 5.37}, {"member": "monoclinic (P2₁/c), (-101) with 8 layers (1.6 nm)", "r²SCAN+rVV10": 4.35, "one-shot HSE06": 5.55, "HSE06": 5.44}, {"member": "monoclinic (P2₁/c), (-111) with 5 layers (1.6 nm)", "r²SCAN+rVV10": 3.92, "one-shot HSE06": 5.11}, {"member": "monoclinic (P2₁/c), (001) with 6 layers (1.6 nm)", "r²SCAN+rVV10": 3.96, "one-shot HSE06": 5.15, "HSE06": 5.03}, {"member": "monoclinic (P2₁/c), (010) with 6 layers (1.6 nm)", "r²SCAN+rVV10": 4.01, "one-shot HSE06": 5.22, "HSE06": 5.13}, {"member": "monoclinic (P2₁/c), (011) with 8 layers (1.5 nm)", "r²SCAN+rVV10": 4.19, "one-shot HSE06": 5.38, "HSE06": 5.28}, {"member": "monoclinic (P2₁/c), (100) with 6 layers (1.5 nm)", "r²SCAN+rVV10": 3.94, "one-shot HSE06": 5.1, "HSE06": 4.99}, {"member": "monoclinic (P2₁/c), (101) with 8 layers (1.4 nm)", "r²SCAN+rVV10": 4.39, "one-shot HSE06": 5.59, "HSE06": 5.47}, {"member": "monoclinic (P2₁/c), (110) with 8 layers (1.5 nm)", "r²SCAN+rVV10": 4.19, "one-shot HSE06": 5.33, "HSE06": 5.18}, {"member": "monoclinic (P2₁/c), (111) with 5 layers (1.4 nm)", "r²SCAN+rVV10": 4.23, "one-shot HSE06": 5.42}, {"member": "non-polar orthorhombic (Pbcn), (001) with 6 layers (1.6 nm)", "note": "It has left its phase, as it was cut. ZrO2's free Pbcn crystal isn't quite a minimum in r²SCAN+rVV10. ", "r²SCAN+rVV10": 3.97, "one-shot HSE06": 5.12, "HSE06": 5.02}, {"member": "non-polar orthorhombic (Pbcn), (011) with 8 layers (1.6 nm)", "note": "A film that we count as having left this phase is 0.10 J/m² lower in r²SCAN+rVV10. ZrO2's free Pbcn crystal isn't quite a minimum in r²SCAN+rVV10. Any faces with which it leaves its phase are passed over, so its faces needn't be those that it has at other thicknesses.", "r²SCAN+rVV10": 4.42, "one-shot HSE06": 5.53, "HSE06": 5.36}, {"member": "non-polar orthorhombic (Pbcn), (100) with 6 layers (1.5 nm)", "note": "A film that we count as having left this phase is 0.59 J/m² lower in r²SCAN+rVV10. ZrO2's free Pbcn crystal isn't quite a minimum in r²SCAN+rVV10. Any faces with which it leaves its phase are passed over, so its faces needn't be those that it has at other thicknesses.", "r²SCAN+rVV10": 3.76, "one-shot HSE06": 4.95, "HSE06": 4.8}, {"member": "non-polar orthorhombic (Pbcn), (101) with 8 layers (1.4 nm)", "note": "It has left its phase, as it was cut. ZrO2's free Pbcn crystal isn't quite a minimum in r²SCAN+rVV10. A further search with PET-MAD did find a form that passes our marks. We set that aside, since its surface energy is well above like films'.", "r²SCAN+rVV10": 4.34, "one-shot HSE06": 5.54, "HSE06": 5.43}, {"member": "non-polar orthorhombic (Pbcn), (110) with 4 layers (1.5 nm)", "note": "A film that we count as having left this phase is 0.07 J/m² lower in r²SCAN+rVV10. ZrO2's free Pbcn crystal isn't quite a minimum in r²SCAN+rVV10. ", "r²SCAN+rVV10": 4.22, "one-shot HSE06": 5.41, "HSE06": 5.3}, {"member": "non-polar orthorhombic (Pbcn), (111) with 5 layers (1.5 nm)", "note": "A film that we count as having left this phase is 0.29 J/m² lower in r²SCAN+rVV10. ZrO2's free Pbcn crystal isn't quite a minimum in r²SCAN+rVV10. Any faces with which it leaves its phase are passed over, so its faces needn't be those that it has at other thicknesses.", "r²SCAN+rVV10": 4.47, "one-shot HSE06": 5.68}, {"member": "polar orthorhombic (Pca2₁), (001) with 6 layers (1.5 nm)", "note": "It has left its phase, as it was cut, and its middle fits the monoclinic (P2₁/c) crystal.", "r²SCAN+rVV10": 3.98, "one-shot HSE06": 5.18, "HSE06": 5.06}, {"member": "polar orthorhombic (Pca2₁), (010) with 6 layers (1.5 nm)", "note": "A film that we count as having left this phase is 0.37 J/m² lower in r²SCAN+rVV10. Any faces with which it leaves its phase are passed over, so its faces needn't be those that it has at other thicknesses.", "r²SCAN+rVV10": 4.12, "one-shot HSE06": 5.27, "HSE06": 5.17}, {"member": "polar orthorhombic (Pca2₁), (011) with 8 layers (1.4 nm)", "note": "A film that we count as having left this phase is 0.37 J/m² lower in r²SCAN+rVV10. Its faces have over 11 μC/cm² of uncancelled charge. Any faces with which it leaves its phase are passed over, so its faces needn't be those that it has at other thicknesses.", "r²SCAN+rVV10": 2.87, "one-shot HSE06": 3.99, "HSE06": 3.73}, {"member": "polar orthorhombic (Pca2₁), (100) with 6 layers (1.6 nm)", "note": "A film that we count as having left this phase is 0.03 J/m² lower in r²SCAN+rVV10.", "r²SCAN+rVV10": 4.01, "one-shot HSE06": 5.22, "HSE06": 5.1}, {"member": "polar orthorhombic (Pca2₁), (101) with 8 layers (1.5 nm)", "note": "A film that we count as having left this phase is 0.24 J/m² lower in r²SCAN+rVV10. Its faces have over 11 μC/cm² of uncancelled charge. Any faces with which it leaves its phase are passed over, so its faces needn't be those that it has at other thicknesses.", "r²SCAN+rVV10": 2.65, "one-shot HSE06": 3.84, "HSE06": 3.6}, {"member": "polar orthorhombic (Pca2₁), (110) with 8 layers (1.5 nm)", "r²SCAN+rVV10": 3.98, "one-shot HSE06": 5.18, "HSE06": 5.07}, {"member": "polar orthorhombic (Pca2₁), (111) with 5 layers (1.5 nm)", "note": "Its faces have over 11 μC/cm² of uncancelled charge.", "r²SCAN+rVV10": 2.89, "one-shot HSE06": 4.1}, {"member": "tetragonal (P4₂/nmc), (001) with 6 layers (1.6 nm)", "note": "A film that we count as having left this phase is 0.03 J/m² lower in r²SCAN+rVV10.", "r²SCAN+rVV10": 3.91, "one-shot HSE06": 5.13, "HSE06": 5.01}, {"member": "tetragonal (P4₂/nmc), (100) with 8 layers (1.4 nm)", "note": "It has left its phase, as it was cut.", "r²SCAN+rVV10": 4.02, "one-shot HSE06": 5.2, "HSE06": 5.1}, {"member": "tetragonal (P4₂/nmc), (101) with 5 layers (1.5 nm)", "r²SCAN+rVV10": 4.22, "one-shot HSE06": 5.45}, {"member": "tetragonal (P4₂/nmc), (110) with 6 layers (1.5 nm)", "note": "A film that we count as having left this phase is 0.54 J/m² lower in r²SCAN+rVV10. Any faces with which it leaves its phase are passed over, so its faces needn't be those that it has at other thicknesses.", "r²SCAN+rVV10": 3.62, "one-shot HSE06": 4.83, "HSE06": 4.71}, {"member": "tetragonal (P4₂/nmc), (112) with 8 layers (1.5 nm)", "note": "A film that we count as having left this phase is 0.11 J/m² lower in r²SCAN+rVV10. Any faces with which it leaves its phase are passed over, so its faces needn't be those that it has at other thicknesses.", "r²SCAN+rVV10": 3.97, "one-shot HSE06": 5.18, "HSE06": 5.07}], "agreement": {"margin": 0.05, "all methods": {"on_each_member's_sign": {"agree": 38, "disagree": 0}, "on_each_pair's_order": {"agree": 579, "disagree": 2, "too_close_to_tell": 122}}, "one-shot HSE06 against r²SCAN+rVV10": {"on_each_member's_sign": {"agree": 38, "disagree": 0}, "on_each_pair's_order": {"agree": 584, "disagree": 0, "too_close_to_tell": 119}, "mean_difference": 1.19, "mean_absolute_difference_as_percent_of_the_mean_size": 30.4, "mean_absolute_difference_in_changes_between_members_as_percent_of_their_mean_size": 7.1}, "HSE06 against r²SCAN+rVV10": {"on_each_member's_sign": {"agree": 25, "disagree": 0}, "on_each_pair's_order": {"agree": 246, "disagree": 2, "too_close_to_tell": 52}, "mean_difference": 1.05, "mean_absolute_difference_as_percent_of_the_mean_size": 27.1, "mean_absolute_difference_in_changes_between_members_as_percent_of_their_mean_size": 12.2}}}, {"quantity": "the crystal's ionisation energy through the film's faces, as their mean, in eV", "methods_and_checks": ["Single points, in VASP unless another code is named, on r²SCAN+rVV10 structures that the learned potential PET-MAD searched, at 0 K with static nuclei. One-shot HSE06 is HSE06's energy and levels on r²SCAN+rVV10's orbitals, without self-consistency. The crystals' ionisation energies in HSE06, one-shot or self-consistent, against 9 from photoemission on oxides and GaN: 7% off on average (our mark is 10%), and 3 are too large in size; the changes between them are 71% off (mark 50%), and 24 of 27 go the right way. This missed our marks. A search with twice the effort, from another seed, found a lower form, by over 0.02 J/m², in 0 of 40 bare films that keep their phase. The largest gain was 0.00 J/m², or 0% of their mean surface energy. The records give the forms so found, but a film with no such start may have missed as much. One-shot gaps are wider than self-consistent ones by 10% in TiO2, 32% in CeO2, and within 5% of them in our other compounds that had both."], "members": [{"member": "antipolar orthorhombic (Pbca), (001) with 6 layers (1.5 nm)", "note": "A film that we count as having left this phase is 0.16 J/m² lower in r²SCAN+rVV10. Any faces with which it leaves its phase are passed over, so its faces needn't be those that it has at other thicknesses. It was cut through a plane of cations, which left at least one face grooved or stepped, with its outer plane only partly filled. Its layers here are equal groups of cations in order of their heights as cut, and one may span two planes.", "r²SCAN+rVV10": 7.69, "one-shot HSE06": 8.44}, {"member": "antipolar orthorhombic (Pbca), (010) with 6 layers (1.6 nm)", "note": "A film that we count as having left this phase is 0.05 J/m² lower in r²SCAN+rVV10.", "r²SCAN+rVV10": 8.93, "one-shot HSE06": 9.68}, {"member": "antipolar orthorhombic (Pbca), (011) with 8 layers (1.5 nm)", "note": "It was cut through a plane of cations, which left at least one face grooved or stepped, with its outer plane only partly filled. Its layers here are equal groups of cations in order of their heights as cut, and one may span two planes.", "r²SCAN+rVV10": 7.07, "one-shot HSE06": 7.82}, {"member": "antipolar orthorhombic (Pbca), (100) with 6 layers (1.5 nm)", "note": "A film that we count as having left this phase is 0.33 J/m² lower in r²SCAN+rVV10. Any faces with which it leaves its phase are passed over, so its faces needn't be those that it has at other thicknesses.", "r²SCAN+rVV10": 7.77, "one-shot HSE06": 8.52, "HSE06": 8.53}, {"member": "antipolar orthorhombic (Pbca), (201) with 8 layers (1.4 nm)", "r²SCAN+rVV10": 6.41, "one-shot HSE06": 7.17}, {"member": "antipolar orthorhombic (Pbca), (210) with 8 layers (1.5 nm)", "r²SCAN+rVV10": 6.26, "one-shot HSE06": 7.01}, {"member": "antipolar orthorhombic (Pbca), (211) with 5 layers (1.5 nm)", "r²SCAN+rVV10": 7.42, "one-shot HSE06": 8.17}, {"member": "cubic (Fm-3m), (100) with 6 layers (1.5 nm)", "note": "It keeps its phase only while its symmetry is held.", "r²SCAN+rVV10": 7.89, "one-shot HSE06": 8.58, "HSE06": 8.64}, {"member": "cubic (Fm-3m), (110) with 8 layers (1.4 nm)", "note": "It has left its phase, as it was cut."}, {"member": "cubic (Fm-3m), (111) with 5 layers (1.5 nm)", "note": "It keeps its phase only while its symmetry is held.", "r²SCAN+rVV10": 7.19, "one-shot HSE06": 7.88}, {"member": "cubic P-43m (the rhombohedral R3m phase before any strain), (111) with 5 layers (1.5 nm)", "note": "It keeps its phase only while its symmetry is held. Its cut leaves two unlike faces.", "r²SCAN+rVV10": 7.61, "one-shot HSE06": 8.34}, {"member": "monoclinic (P2₁/c), (-101) with 8 layers (1.6 nm)", "r²SCAN+rVV10": 6.67, "one-shot HSE06": 7.41, "HSE06": 7.34}, {"member": "monoclinic (P2₁/c), (-111) with 5 layers (1.6 nm)", "r²SCAN+rVV10": 7.16, "one-shot HSE06": 7.89}, {"member": "monoclinic (P2₁/c), (001) with 6 layers (1.6 nm)", "r²SCAN+rVV10": 7.62, "one-shot HSE06": 8.35, "HSE06": 8.33}, {"member": "monoclinic (P2₁/c), (010) with 6 layers (1.6 nm)", "r²SCAN+rVV10": 8.08, "one-shot HSE06": 8.81, "HSE06": 8.83}, {"member": "monoclinic (P2₁/c), (011) with 8 layers (1.5 nm)", "r²SCAN+rVV10": 6.29, "one-shot HSE06": 7.02, "HSE06": 6.94}, {"member": "monoclinic (P2₁/c), (100) with 6 layers (1.5 nm)", "r²SCAN+rVV10": 7.78, "one-shot HSE06": 8.51, "HSE06": 8.52}, {"member": "monoclinic (P2₁/c), (101) with 8 layers (1.4 nm)", "r²SCAN+rVV10": 6.2, "one-shot HSE06": 6.93, "HSE06": 6.85}, {"member": "monoclinic (P2₁/c), (110) with 8 layers (1.5 nm)", "r²SCAN+rVV10": 6.08, "one-shot HSE06": 6.81, "HSE06": 6.74}, {"member": "monoclinic (P2₁/c), (111) with 5 layers (1.4 nm)", "r²SCAN+rVV10": 7.2, "one-shot HSE06": 7.93}, {"member": "non-polar orthorhombic (Pbcn), (001) with 6 layers (1.6 nm)", "note": "It has left its phase, as it was cut. ZrO2's free Pbcn crystal isn't quite a minimum in r²SCAN+rVV10. "}, {"member": "non-polar orthorhombic (Pbcn), (011) with 8 layers (1.6 nm)", "note": "A film that we count as having left this phase is 0.10 J/m² lower in r²SCAN+rVV10. ZrO2's free Pbcn crystal isn't quite a minimum in r²SCAN+rVV10. Any faces with which it leaves its phase are passed over, so its faces needn't be those that it has at other thicknesses.", "r²SCAN+rVV10": 6.38, "one-shot HSE06": 7.13, "HSE06": 7.04}, {"member": "non-polar orthorhombic (Pbcn), (100) with 6 layers (1.5 nm)", "note": "A film that we count as having left this phase is 0.59 J/m² lower in r²SCAN+rVV10. ZrO2's free Pbcn crystal isn't quite a minimum in r²SCAN+rVV10. Any faces with which it leaves its phase are passed over, so its faces needn't be those that it has at other thicknesses.", "r²SCAN+rVV10": 7.89, "one-shot HSE06": 8.65, "HSE06": 8.65}, {"member": "non-polar orthorhombic (Pbcn), (101) with 8 layers (1.4 nm)", "note": "It has left its phase, as it was cut. ZrO2's free Pbcn crystal isn't quite a minimum in r²SCAN+rVV10. A further search with PET-MAD did find a form that passes our marks. We set that aside, since its surface energy is well above like films'."}, {"member": "non-polar orthorhombic (Pbcn), (110) with 4 layers (1.5 nm)", "note": "A film that we count as having left this phase is 0.07 J/m² lower in r²SCAN+rVV10. ZrO2's free Pbcn crystal isn't quite a minimum in r²SCAN+rVV10. ", "r²SCAN+rVV10": 6.6, "one-shot HSE06": 7.36, "HSE06": 7.29}, {"member": "non-polar orthorhombic (Pbcn), (111) with 5 layers (1.5 nm)", "note": "A film that we count as having left this phase is 0.29 J/m² lower in r²SCAN+rVV10. ZrO2's free Pbcn crystal isn't quite a minimum in r²SCAN+rVV10. Any faces with which it leaves its phase are passed over, so its faces needn't be those that it has at other thicknesses.", "r²SCAN+rVV10": 7.53, "one-shot HSE06": 8.28}, {"member": "polar orthorhombic (Pca2₁), (001) with 6 layers (1.5 nm)", "note": "It has left its phase, as it was cut, and its middle fits the monoclinic (P2₁/c) crystal."}, {"member": "polar orthorhombic (Pca2₁), (010) with 6 layers (1.5 nm)", "note": "A film that we count as having left this phase is 0.37 J/m² lower in r²SCAN+rVV10. Any faces with which it leaves its phase are passed over, so its faces needn't be those that it has at other thicknesses.", "r²SCAN+rVV10": 7.65, "one-shot HSE06": 8.4, "HSE06": 8.41}, {"member": "polar orthorhombic (Pca2₁), (011) with 8 layers (1.4 nm)", "note": "A film that we count as having left this phase is 0.37 J/m² lower in r²SCAN+rVV10. Its faces have over 11 μC/cm² of uncancelled charge. Any faces with which it leaves its phase are passed over, so its faces needn't be those that it has at other thicknesses."}, {"member": "polar orthorhombic (Pca2₁), (100) with 6 layers (1.6 nm)", "note": "A film that we count as having left this phase is 0.03 J/m² lower in r²SCAN+rVV10.", "r²SCAN+rVV10": 7.78, "one-shot HSE06": 8.53, "HSE06": 8.54}, {"member": "polar orthorhombic (Pca2₁), (101) with 8 layers (1.5 nm)", "note": "A film that we count as having left this phase is 0.24 J/m² lower in r²SCAN+rVV10. Its faces have over 11 μC/cm² of uncancelled charge. Any faces with which it leaves its phase are passed over, so its faces needn't be those that it has at other thicknesses."}, {"member": "polar orthorhombic (Pca2₁), (110) with 8 layers (1.5 nm)", "r²SCAN+rVV10": 6.11, "one-shot HSE06": 6.85, "HSE06": 6.78}, {"member": "polar orthorhombic (Pca2₁), (111) with 5 layers (1.5 nm)", "note": "Its faces have over 11 μC/cm² of uncancelled charge."}, {"member": "tetragonal (P4₂/nmc), (001) with 6 layers (1.6 nm)", "note": "A film that we count as having left this phase is 0.03 J/m² lower in r²SCAN+rVV10.", "r²SCAN+rVV10": 8.12, "one-shot HSE06": 8.84, "HSE06": 8.86}, {"member": "tetragonal (P4₂/nmc), (100) with 8 layers (1.4 nm)", "note": "It has left its phase, as it was cut."}, {"member": "tetragonal (P4₂/nmc), (101) with 5 layers (1.5 nm)", "r²SCAN+rVV10": 7.58, "one-shot HSE06": 8.3}, {"member": "tetragonal (P4₂/nmc), (110) with 6 layers (1.5 nm)", "note": "A film that we count as having left this phase is 0.54 J/m² lower in r²SCAN+rVV10. Any faces with which it leaves its phase are passed over, so its faces needn't be those that it has at other thicknesses.", "r²SCAN+rVV10": 8.09, "one-shot HSE06": 8.82, "HSE06": 8.84}, {"member": "tetragonal (P4₂/nmc), (112) with 8 layers (1.5 nm)", "note": "A film that we count as having left this phase is 0.11 J/m² lower in r²SCAN+rVV10. Any faces with which it leaves its phase are passed over, so its faces needn't be those that it has at other thicknesses.", "r²SCAN+rVV10": 7.09, "one-shot HSE06": 7.82, "HSE06": 7.79}], "agreement": {"margin": 0.05, "all methods": {"on_each_member's_sign": {"agree": 30, "disagree": 0}, "on_each_pair's_order": {"agree": 412, "disagree": 0, "too_close_to_tell": 23}}, "one-shot HSE06 against r²SCAN+rVV10": {"on_each_member's_sign": {"agree": 30, "disagree": 0}, "on_each_pair's_order": {"agree": 412, "disagree": 0, "too_close_to_tell": 23}, "mean_difference": 0.737, "mean_absolute_difference_as_percent_of_the_mean_size": 10.1, "mean_absolute_difference_in_changes_between_members_as_percent_of_their_mean_size": 2.2}, "HSE06 against r²SCAN+rVV10": {"on_each_member's_sign": {"agree": 18, "disagree": 0}, "on_each_pair's_order": {"agree": 143, "disagree": 0, "too_close_to_tell": 10}, "mean_difference": 0.713, "mean_absolute_difference_as_percent_of_the_mean_size": 9.9, "mean_absolute_difference_in_changes_between_members_as_percent_of_their_mean_size": 5.6}}}, {"quantity": "the mean surface stress, in N/m", "methods_and_checks": ["Single points, in VASP unless another code is named, on r²SCAN+rVV10 structures that the learned potential PET-MAD searched, at 0 K with static nuclei. One-shot HSE06 is HSE06's energy and levels on r²SCAN+rVV10's orbitals, without self-consistency. It hasn't been checked against measurements. A search with twice the effort, from another seed, found a lower form, by over 0.02 J/m², in 0 of 40 bare films that keep their phase. The largest gain was 0.00 J/m², or 0% of their mean surface energy. The records give the forms so found, but a film with no such start may have missed as much."], "members": [{"member": "antipolar orthorhombic (Pbca), (001) with 6 layers (1.5 nm)", "note": "A film that we count as having left this phase is 0.16 J/m² lower in r²SCAN+rVV10. Any faces with which it leaves its phase are passed over, so its faces needn't be those that it has at other thicknesses. It was cut through a plane of cations, which left at least one face grooved or stepped, with its outer plane only partly filled. Its layers here are equal groups of cations in order of their heights as cut, and one may span two planes.", "r²SCAN+rVV10": 0.07}, {"member": "antipolar orthorhombic (Pbca), (010) with 6 layers (1.6 nm)", "note": "A film that we count as having left this phase is 0.05 J/m² lower in r²SCAN+rVV10.", "r²SCAN+rVV10": -3.31}, {"member": "antipolar orthorhombic (Pbca), (011) with 8 layers (1.5 nm)", "note": "It was cut through a plane of cations, which left at least one face grooved or stepped, with its outer plane only partly filled. Its layers here are equal groups of cations in order of their heights as cut, and one may span two planes.", "r²SCAN+rVV10": 1.54}, {"member": "antipolar orthorhombic (Pbca), (100) with 6 layers (1.5 nm)", "note": "A film that we count as having left this phase is 0.33 J/m² lower in r²SCAN+rVV10. Any faces with which it leaves its phase are passed over, so its faces needn't be those that it has at other thicknesses.", "r²SCAN+rVV10": -0.86}, {"member": "antipolar orthorhombic (Pbca), (201) with 8 layers (1.4 nm)", "r²SCAN+rVV10": 3.02}, {"member": "antipolar orthorhombic (Pbca), (210) with 8 layers (1.5 nm)", "r²SCAN+rVV10": -1.01}, {"member": "antipolar orthorhombic (Pbca), (211) with 5 layers (1.5 nm)", "r²SCAN+rVV10": 3.62}, {"member": "cubic (Fm-3m), (100) with 6 layers (1.5 nm)", "note": "It keeps its phase only while its symmetry is held.", "r²SCAN+rVV10": -3.97}, {"member": "cubic (Fm-3m), (110) with 8 layers (1.4 nm)", "note": "It has left its phase, as it was cut."}, {"member": "cubic (Fm-3m), (111) with 5 layers (1.5 nm)", "note": "It keeps its phase only while its symmetry is held.", "r²SCAN+rVV10": 5.4}, {"member": "cubic P-43m (the rhombohedral R3m phase before any strain), (111) with 5 layers (1.5 nm)", "note": "It keeps its phase only while its symmetry is held. Its cut leaves two unlike faces.", "r²SCAN+rVV10": 5.27}, {"member": "monoclinic (P2₁/c), (-101) with 8 layers (1.6 nm)", "r²SCAN+rVV10": -0.98}, {"member": "monoclinic (P2₁/c), (-111) with 5 layers (1.6 nm)", "r²SCAN+rVV10": 2.88}, {"member": "monoclinic (P2₁/c), (001) with 6 layers (1.6 nm)", "r²SCAN+rVV10": 3.6}, {"member": "monoclinic (P2₁/c), (010) with 6 layers (1.6 nm)", "r²SCAN+rVV10": 2.73}, {"member": "monoclinic (P2₁/c), (011) with 8 layers (1.5 nm)", "r²SCAN+rVV10": 0.34}, {"member": "monoclinic (P2₁/c), (100) with 6 layers (1.5 nm)", "r²SCAN+rVV10": 0.04}, {"member": "monoclinic (P2₁/c), (101) with 8 layers (1.4 nm)", "r²SCAN+rVV10": 0.72}, {"member": "monoclinic (P2₁/c), (110) with 8 layers (1.5 nm)", "r²SCAN+rVV10": -0.54}, {"member": "monoclinic (P2₁/c), (111) with 5 layers (1.4 nm)", "r²SCAN+rVV10": 3.11}, {"member": "non-polar orthorhombic (Pbcn), (001) with 6 layers (1.6 nm)", "note": "It has left its phase, as it was cut. ZrO2's free Pbcn crystal isn't quite a minimum in r²SCAN+rVV10. "}, {"member": "non-polar orthorhombic (Pbcn), (011) with 8 layers (1.6 nm)", "note": "A film that we count as having left this phase is 0.10 J/m² lower in r²SCAN+rVV10. ZrO2's free Pbcn crystal isn't quite a minimum in r²SCAN+rVV10. Any faces with which it leaves its phase are passed over, so its faces needn't be those that it has at other thicknesses.", "r²SCAN+rVV10": -1.7}, {"member": "non-polar orthorhombic (Pbcn), (100) with 6 layers (1.5 nm)", "note": "A film that we count as having left this phase is 0.59 J/m² lower in r²SCAN+rVV10. ZrO2's free Pbcn crystal isn't quite a minimum in r²SCAN+rVV10. Any faces with which it leaves its phase are passed over, so its faces needn't be those that it has at other thicknesses.", "r²SCAN+rVV10": 5.61}, {"member": "non-polar orthorhombic (Pbcn), (101) with 8 layers (1.4 nm)", "note": "It has left its phase, as it was cut. ZrO2's free Pbcn crystal isn't quite a minimum in r²SCAN+rVV10. A further search with PET-MAD did find a form that passes our marks. We set that aside, since its surface energy is well above like films'."}, {"member": "non-polar orthorhombic (Pbcn), (110) with 4 layers (1.5 nm)", "note": "A film that we count as having left this phase is 0.07 J/m² lower in r²SCAN+rVV10. ZrO2's free Pbcn crystal isn't quite a minimum in r²SCAN+rVV10. ", "r²SCAN+rVV10": 2.06}, {"member": "non-polar orthorhombic (Pbcn), (111) with 5 layers (1.5 nm)", "note": "A film that we count as having left this phase is 0.29 J/m² lower in r²SCAN+rVV10. ZrO2's free Pbcn crystal isn't quite a minimum in r²SCAN+rVV10. Any faces with which it leaves its phase are passed over, so its faces needn't be those that it has at other thicknesses.", "r²SCAN+rVV10": 1.9}, {"member": "polar orthorhombic (Pca2₁), (001) with 6 layers (1.5 nm)", "note": "It has left its phase, as it was cut, and its middle fits the monoclinic (P2₁/c) crystal."}, {"member": "polar orthorhombic (Pca2₁), (010) with 6 layers (1.5 nm)", "note": "A film that we count as having left this phase is 0.37 J/m² lower in r²SCAN+rVV10. Any faces with which it leaves its phase are passed over, so its faces needn't be those that it has at other thicknesses.", "r²SCAN+rVV10": -0.52}, {"member": "polar orthorhombic (Pca2₁), (011) with 8 layers (1.4 nm)", "note": "A film that we count as having left this phase is 0.37 J/m² lower in r²SCAN+rVV10. Its faces have over 11 μC/cm² of uncancelled charge. Any faces with which it leaves its phase are passed over, so its faces needn't be those that it has at other thicknesses."}, {"member": "polar orthorhombic (Pca2₁), (100) with 6 layers (1.6 nm)", "note": "A film that we count as having left this phase is 0.03 J/m² lower in r²SCAN+rVV10.", "r²SCAN+rVV10": 0.78}, {"member": "polar orthorhombic (Pca2₁), (101) with 8 layers (1.5 nm)", "note": "A film that we count as having left this phase is 0.24 J/m² lower in r²SCAN+rVV10. Its faces have over 11 μC/cm² of uncancelled charge. Any faces with which it leaves its phase are passed over, so its faces needn't be those that it has at other thicknesses."}, {"member": "polar orthorhombic (Pca2₁), (110) with 8 layers (1.5 nm)", "r²SCAN+rVV10": -0.77}, {"member": "polar orthorhombic (Pca2₁), (111) with 5 layers (1.5 nm)", "note": "Its faces have over 11 μC/cm² of uncancelled charge."}, {"member": "tetragonal (P4₂/nmc), (001) with 6 layers (1.6 nm)", "note": "A film that we count as having left this phase is 0.03 J/m² lower in r²SCAN+rVV10.", "r²SCAN+rVV10": 1.94}, {"member": "tetragonal (P4₂/nmc), (100) with 8 layers (1.4 nm)", "note": "It has left its phase, as it was cut."}, {"member": "tetragonal (P4₂/nmc), (101) with 5 layers (1.5 nm)", "r²SCAN+rVV10": 4.88}, {"member": "tetragonal (P4₂/nmc), (110) with 6 layers (1.5 nm)", "note": "A film that we count as having left this phase is 0.54 J/m² lower in r²SCAN+rVV10. Any faces with which it leaves its phase are passed over, so its faces needn't be those that it has at other thicknesses.", "r²SCAN+rVV10": 5.07}, {"member": "tetragonal (P4₂/nmc), (112) with 8 layers (1.5 nm)", "note": "A film that we count as having left this phase is 0.11 J/m² lower in r²SCAN+rVV10. Any faces with which it leaves its phase are passed over, so its faces needn't be those that it has at other thicknesses.", "r²SCAN+rVV10": 1.43}]}, {"quantity": "the vacuum's level beside the polarisation's negative face, over that beside its positive one, in eV", "methods_and_checks": ["Single points, in VASP unless another code is named, on r²SCAN+rVV10 structures that the learned potential PET-MAD searched, at 0 K with static nuclei. One-shot HSE06 is HSE06's energy and levels on r²SCAN+rVV10's orbitals, without self-consistency. It hasn't been checked against measurements. A search with twice the effort, from another seed, found a lower form, by over 0.02 J/m², in 0 of 40 bare films that keep their phase. The largest gain was 0.00 J/m², or 0% of their mean surface energy. The records give the forms so found, but a film with no such start may have missed as much."], "members": [{"member": "polar orthorhombic (Pca2₁), (001) with 6 layers (1.5 nm)", "note": "It has left its phase, as it was cut, and its middle fits the monoclinic (P2₁/c) crystal.", "r²SCAN+rVV10": 0.0, "r²SCAN": 0.0, "PBEsol": 0.0, "LDA": 0.0}, {"member": "polar orthorhombic (Pca2₁), (011) with 8 layers (1.4 nm)", "note": "A film that we count as having left this phase is 0.37 J/m² lower in r²SCAN+rVV10. Its faces have over 11 μC/cm² of uncancelled charge. Any faces with which it leaves its phase are passed over, so its faces needn't be those that it has at other thicknesses.", "r²SCAN+rVV10": 1.7, "r²SCAN": 1.73, "PBEsol": 1.56, "LDA": 1.57}, {"member": "polar orthorhombic (Pca2₁), (101) with 8 layers (1.5 nm)", "note": "A film that we count as having left this phase is 0.24 J/m² lower in r²SCAN+rVV10. Its faces have over 11 μC/cm² of uncancelled charge. Any faces with which it leaves its phase are passed over, so its faces needn't be those that it has at other thicknesses.", "r²SCAN+rVV10": 1.68, "r²SCAN": 1.67, "PBEsol": 1.52, "LDA": 1.53}, {"member": "polar orthorhombic (Pca2₁), (111) with 5 layers (1.5 nm)", "note": "Its faces have over 11 μC/cm² of uncancelled charge.", "r²SCAN+rVV10": 1.44, "r²SCAN": 1.44, "PBEsol": 1.31, "LDA": 1.32}], "agreement": {"margin": 0.05, "all methods": {"on_each_member's_sign": {"agree": 3, "disagree": 0, "too_close_to_tell": 1}, "on_each_pair's_order": {"agree": 5, "disagree": 0, "too_close_to_tell": 1}}, "r²SCAN against r²SCAN+rVV10": {"on_each_member's_sign": {"agree": 3, "disagree": 0, "too_close_to_tell": 1}, "on_each_pair's_order": {"agree": 5, "disagree": 0, "too_close_to_tell": 1}, "mean_difference": 0.005, "mean_absolute_difference_as_percent_of_the_mean_size": 0.8, "mean_absolute_difference_in_changes_between_members_as_percent_of_their_mean_size": 2.2}, "PBEsol against r²SCAN+rVV10": {"on_each_member's_sign": {"agree": 3, "disagree": 0, "too_close_to_tell": 1}, "on_each_pair's_order": {"agree": 5, "disagree": 0, "too_close_to_tell": 1}, "mean_difference": -0.107, "mean_absolute_difference_as_percent_of_the_mean_size": 8.9, "mean_absolute_difference_in_changes_between_members_as_percent_of_their_mean_size": 9.2}, "LDA against r²SCAN+rVV10": {"on_each_member's_sign": {"agree": 3, "disagree": 0, "too_close_to_tell": 1}, "on_each_pair's_order": {"agree": 5, "disagree": 0, "too_close_to_tell": 1}, "mean_difference": -0.1, "mean_absolute_difference_as_percent_of_the_mean_size": 8.3, "mean_absolute_difference_in_changes_between_members_as_percent_of_their_mean_size": 8.6}}}, {"quantity": "the polar shift in the film's middle, as a percentage of the crystal's", "methods_and_checks": ["Single points, in VASP unless another code is named, on r²SCAN+rVV10 structures that the learned potential PET-MAD searched, at 0 K with static nuclei. One-shot HSE06 is HSE06's energy and levels on r²SCAN+rVV10's orbitals, without self-consistency. It hasn't been checked against measurements. A search with twice the effort, from another seed, found a lower form, by over 0.02 J/m², in 0 of 40 bare films that keep their phase. The largest gain was 0.00 J/m², or 0% of their mean surface energy. The records give the forms so found, but a film with no such start may have missed as much."], "members": [{"member": "polar orthorhombic (Pca2₁), (001) with 6 layers (1.5 nm)", "note": "It has left its phase, as it was cut, and its middle fits the monoclinic (P2₁/c) crystal."}, {"member": "polar orthorhombic (Pca2₁), (010) with 6 layers (1.5 nm)", "note": "A film that we count as having left this phase is 0.37 J/m² lower in r²SCAN+rVV10. Any faces with which it leaves its phase are passed over, so its faces needn't be those that it has at other thicknesses.", "r²SCAN+rVV10": 105.0}, {"member": "polar orthorhombic (Pca2₁), (011) with 8 layers (1.4 nm)", "note": "A film that we count as having left this phase is 0.37 J/m² lower in r²SCAN+rVV10. Its faces have over 11 μC/cm² of uncancelled charge. Any faces with which it leaves its phase are passed over, so its faces needn't be those that it has at other thicknesses.", "r²SCAN+rVV10": 37.0}, {"member": "polar orthorhombic (Pca2₁), (100) with 6 layers (1.6 nm)", "note": "A film that we count as having left this phase is 0.03 J/m² lower in r²SCAN+rVV10.", "r²SCAN+rVV10": 79.0}, {"member": "polar orthorhombic (Pca2₁), (101) with 8 layers (1.5 nm)", "note": "A film that we count as having left this phase is 0.24 J/m² lower in r²SCAN+rVV10. Its faces have over 11 μC/cm² of uncancelled charge. Any faces with which it leaves its phase are passed over, so its faces needn't be those that it has at other thicknesses.", "r²SCAN+rVV10": 60.0}, {"member": "polar orthorhombic (Pca2₁), (110) with 8 layers (1.5 nm)", "r²SCAN+rVV10": 98.0}, {"member": "polar orthorhombic (Pca2₁), (111) with 5 layers (1.5 nm)", "note": "Its faces have over 11 μC/cm² of uncancelled charge.", "r²SCAN+rVV10": 74.0}]}]}